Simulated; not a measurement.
{"formula": "Ag3Zn", "space_group": "P4/mmm", "property": "orbital make-up of the electronic states", "method": {"name": "r²SCAN, with Löwdin's projections of the states", "program": "our DFT code", "known_error": "In our tests on 61 crystals, our DFT code and VASP agreed within 0.05 eV on a centre and 1 point on a share nine times in ten, but another choice of orbitals often changes a share by 10 to 60% of itself, and typically moves a centre by 0.1 eV, or by 0.3 for an early metal's d and 0.7 for a metal's p."}, "notes": ["Our DFT code projects the states on free atoms' orbitals, made orthogonal by Löwdin's method, and our own script averages over energy, so counts and shares are approximate.", "A shell's centre is the mean energy of the middle 80% of its filled states, over all its element's atoms, and its marks are the means around their 10% and 90% points. Its count includes its share of the bonds, so a formally empty shell has one too.", "In our tests against measurement (in arXiv:1505.05245 and arXiv:2007.11150), r²SCAN put the d states of Zn and Cd 1.6 to 3.2 eV too high.", "Energies are from the Fermi level, and states are counted down to −12 eV, or −17 for Zn 3d. A shell may have gaps between its marks, so its centre is a mean and needn't be a level. Weight in a distant band can pull a mark far out, and the centre too.", "Densities of states are of both spins, and are converged to about 5%, except beside narrow peaks and in dips. Those at the Fermi level are averaged over about 0.1 eV, so beside a steep edge they take in its tail."], "caution": "Some of these results are doubtful; see the notes after them.", "values": {"filled_shells": {"Ag 4d": {"electrons_per_atom": 9.9, "centre_eV": -5.0, "lower_mark_eV": -6.3, "upper_mark_eV": -3.7}, "Zn 3d": {"electrons_per_atom": 10.0, "centre_eV": -7.82, "lower_mark_eV": -8.1, "upper_mark_eV": -7.0}}, "states_at_the_fermi_level_per_eV_per_atom": 0.27, "mean_states_per_eV_per_atom_in_ranges_from_the_fermi_level": {"−1.5 to 0 eV": 0.26, "−0.3 to 0 eV": 0.27, "0 to 0.3 eV": 0.27, "0 to 1.5 eV": 0.25}, "shares_at_the_fermi_level_percent": {"Ag 4d": 11, "the rest": 88}, "states_at_the_fermi_level_per_eV_per_atom_of_its_element": {"Ag 4d": 0.04, "Zn 3d": 0.005}}, "structure": {"cell": {"a": 2.917, "c": 7.715}, "sites": [["Ag", "1a", 0, 0, 0], ["Ag", "2h", 0.5, 0.5, 0.2657], ["Zn", "1b", 0, 0, 0.5]], "relaxed_in": "r²SCAN", "starting_structure": "a calculated one from the Alexandria database"}, "ground_state": {"method": "r²SCAN", "program": "our DFT code", "energy_above_hull_meV_per_atom": 11, "magnetic_order": "none"}, "notes_on_the_results": {"notes": ["Within 1.5 eV of the Fermi level the density of states, per eV and atom and averaged over about 0.1 eV, is highest (0.27) at −1.10 eV. Within 1.5 eV of the Fermi level it is lowest (0.23) at −1.45 eV.", "The rest of the states lies in shells that aren't named, such as most elements' outer s, or in no orbital, as between the atoms. At the Fermi level it is so large that the named shells are a poor description. Most metals' empty p shells aren't projected on, so their neighbours' counts and shares take in part of that weight."]}, "run_times": {"this_property": ["Our DFT code, r²SCAN single point with density of states (4 atoms, 720 k-points, 4,356-point k-mesh for the density of states): 21 s on 4 vCPUs (Intel Xeon)."]}}